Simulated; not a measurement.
{"material": "Sb₂Te₃ on InSe", "family": "stacked monolayers of unlike semiconductors", "design": {"first": "InSe", "second": "Sb2Te3"}, "what": "The band offsets of one monolayer on another. The barrier for an electron is the second sheet's conduction edge less the first's, and for a hole the first's valence edge less the second's. Where a sheet's two faces are of different elements, the one named last faces the other sheet. A polar sheet's free structure may be given either way up. No sheet's stability was tested. Structures are Cartesian, in Å.", "method": "Each free sheet is relaxed in r²SCAN+rVV10 within its structure type, after a rough relaxation in PBEsol. Its band edges against the vacuum are HSE06's, with r²SCAN's shift by spin–orbit coupling. A slightly strained common cell, relaxed in r²SCAN+rVV10, adds the dipole that joining makes. It stands for a twisted or incommensurate stack, on which the spacing and binding depend. The sheets' mixing of states and screening of each other are left out, as are excitons, and an alloy is one ordered cell. All is in VASP, without spin polarisation.", "check_against_measurements": {"summary": "No barrier for electrons was scored against a measurement in this family. Five between dichalcogenides of Mo, W or Pt were missed by 0.07 eV on average (Baranowski 2017, Li 2021, Catanzaro 2023, Zhao 2024, Zhang 2025). The one that was found for another sheet, from MoS₂ into BN, is converted from two measurements for holes that disagree (Xing 2020, Huberich 2026), and the calculation is 1.3 eV under their mean. The barrier for holes failed its check, mostly through doubtful measurements that it missed by up to 2.8 eV, as from WSe₂ into SnS₂ (Zribi 2019). It was 0.4 to 0.5 eV too small into BN from three dichalcogenides (Ulstrup 2019, Sushko 2020, Magorrian 2022), and 0.4 too large from MoSe₂ into PbI₂ (Xiao 2020). From WS₂ into GaS it is 0.97 eV, against 0.58 for stoichiometric GaS and 0.92 for a sulphur-poor film (Lu 2021). The least change below is a guess from those misses. No binding energy was checked.", "properties": {"barrier for electrons": {"bar": "unchecked", "least_change_taken_as_resolved": "0.6 eV"}}, "failed": {"barrier for holes": "an error in a change of 1.12 eV, against a bar of 0.35 and 1.07 for predicting no change, mostly through three doubtful measurements among nine"}}, "caution": "Some of these results are doubtful; see the notes after them.", "first": {"name": "InSe", "formula": "InSe", "structure_type": "like GaSe, with pairs of bonded cations", "edges_against_the_facing_vacuum_eV": {"r2SCAN": {"valence": -6.247, "conduction": -4.191}, "HSE06": {"valence": -6.51, "conduction": -4.098}, "HSE06_with_spin_orbit_shift": {"valence": -6.481, "conduction": -4.092}}, "edges_in_this_cell's_zone": ["0.26 Å⁻¹ from Γ", "Γ"], "gap_eV": 2.388, "least_direct_gap_eV": 2.426, "vacuum_rise_from_far_to_facing_side_eV": 0.0, "before_relaxing": {"symbols": ["Se", "In", "In", "Se"], "cell": [[4.0348, 0.0, 0.0], [-2.0174, 3.494239, 0.0], [0.0, 0.0, 19.238218]], "positions": [[0.0, 2.329493, 7.0], [0.0, 0.0, 8.199109], [0.0, 0.0, 11.039109], [0.0, 2.329493, 12.238218]]}, "relaxed": {"symbols": ["Se", "In", "In", "Se"], "cell": [[4.011502, 0.0, 0.0], [-2.005751, 3.474063, 0.0], [0.0, 0.0, 19.338105]], "positions": [[-0.0, 2.316042, 7.0], [-0.0, 0.0, 8.276036], [-0.0, 0.0, 11.062069], [-0.0, 2.316042, 12.338105]]}}, "second": {"name": "Sb2Te3", "formula": "Sb2Te3", "structure_type": "five planes, like Bi₂Te₃", "edges_against_the_facing_vacuum_eV": {"r2SCAN": {"valence": -5.108, "conduction": -4.169}, "HSE06": {"valence": -5.252, "conduction": -4.156}, "HSE06_with_spin_orbit_shift": {"valence": -5.186, "conduction": -4.468}}, "edges_in_this_cell's_zone": ["0.35 Å⁻¹ from Γ", "Γ"], "gap_eV": 0.718, "least_direct_gap_eV": 0.953, "vacuum_rise_from_far_to_facing_side_eV": 0.0, "before_relaxing": {"symbols": ["Te", "Sb", "Te", "Sb", "Te"], "cell": [[4.245, 0.0, 0.0], [-2.1225, 3.676278, 0.0], [0.0, 0.0, 19.66]], "positions": [[0.0, 0.0, 7.0], [0.0, 2.450852, 8.415], [2.1225, 1.225426, 9.83], [0.0, 0.0, 11.245], [0.0, 2.450852, 12.66]]}, "relaxed": {"symbols": ["Te", "Sb", "Te", "Sb", "Te"], "cell": [[4.262789, 0.0, 0.0], [-2.131394, 3.691684, 0.0], [0.0, 0.0, 21.381159]], "positions": [[0.0, 0.0, 7.0], [0.0, 2.461122, 8.701821], [2.131394, 1.230561, 10.690579], [-0.0, 0.0, 12.679337], [0.0, 2.461122, 14.381159]]}}, "alignment": "type I, with both carriers lowest in Sb₂Te₃", "barriers_from_first_into_second_eV": {"electron": -0.462, "hole": -1.209}, "stack": {"principal_strains": [[0.0105, 0.0105], [-0.0102, -0.0102]], "spacing_A": 3.519, "rigid_binding_meV_per_A2": 13.33, "rise_of_second_sheet_by_the_dipole_eV": -0.086, "before_relaxing": {"symbols": ["Se", "In", "In", "Se", "Se", "In", "In", "Se", "Se", "In", "In", "Se", "Se", "In", "In", "Se", "Se", "In", "In", "Se", "Se", "In", "In", "Se", "Se", "In", "In", "Se", "Se", "In", "In", "Se", "Se", "In", "In", "Se", "Se", "In", "In", "Se", "Se", "In", "In", "Se", "Se", "In", "In", "Se", "Se", "In", "In", "Se", "Te", "Sb", "Te", "Sb", "Te", "Te", "Sb", "Te", "Sb", "Te", "Te", "Sb", "Te", "Sb", "Te", "Te", "Sb", "Te", "Sb", "Te", "Te", "Sb", "Te", "Sb", "Te", "Te", "Sb", "Te", "Sb", "Te", "Te", "Sb", "Te", "Sb", "Te", "Te", "Sb", "Te", "Sb", "Te", "Te", "Sb", "Te", "Sb", "Te", "Te", "Sb", "Te", "Sb", "Te", "Te", "Sb", "Te", "Sb", "Te", "Te", "Sb", "Te", "Sb", "Te"], "cell": [[14.615992, 0.0, 0.0], [7.307996, 12.65782, 0.0], [0.0, 0.0, 30.148264]], "positions": [[12.929532, 10.061344, 7.0], [11.243071, 11.684141, 8.276036], [11.243071, 11.684141, 11.062069], [12.929532, 10.061344, 12.338105], [16.864606, 9.087665, 7.0], [15.178146, 10.710463, 8.276036], [15.178146, 10.710463, 11.062069], [16.864606, 9.087665, 12.338105], [6.183689, 8.113987, 7.0], [19.11322, 9.736784, 8.276036], [19.11322, 9.736784, 11.062069], [6.183689, 8.113987, 12.338105], [10.118764, 7.140309, 7.0], [8.432303, 8.763106, 8.276036], [8.432303, 8.763106, 11.062069], [10.118764, 7.140309, 12.338105], [14.053838, 6.16663, 7.0], [12.367378, 7.789428, 8.276036], [12.367378, 7.789428, 11.062069], [14.053838, 6.16663, 12.338105], [3.372921, 5.192952, 7.0], [16.302453, 6.815749, 8.276036], [16.302453, 6.815749, 11.062069], [3.372921, 5.192952, 12.338105], [7.307996, 4.219273, 7.0], [5.621535, 5.842071, 8.276036], [5.621535, 5.842071, 11.062069], [7.307996, 4.219273, 12.338105], [11.243071, 3.245595, 7.0], [9.55661, 4.868392, 8.276036], [9.55661, 4.868392, 11.062069], [11.243071, 3.245595, 12.338105], [15.178145, 2.271916, 7.0], [13.491685, 3.894714, 8.276036], [13.491685, 3.894714, 11.062069], [15.178145, 2.271916, 12.338105], [4.497228, 1.298238, 7.0], [2.810768, 2.921035, 8.276036], [2.810768, 2.921035, 11.062069], [4.497228, 1.298238, 12.338105], [8.432303, 0.324559, 7.0], [6.745842, 1.947357, 8.276036], [6.745842, 1.947357, 11.062069], [8.432303, 0.324559, 12.338105], [19.675374, 12.008701, 7.0], [10.680917, 0.973678, 8.276036], [10.680917, 0.973678, 11.062069], [19.675374, 12.008701, 12.338105], [8.994457, 11.035022, 7.0], [0.0, 0.0, 8.276036], [0.0, 0.0, 11.062069], [8.994457, 11.035022, 12.338105], [18.57999, 10.718183, 23.148264], [17.361991, 8.608547, 21.446443], [16.143992, 10.718183, 19.457685], [18.57999, 10.718183, 17.468927], [17.361991, 8.608547, 15.767105], [14.925992, 8.608547, 23.148264], [13.707993, 6.49891, 21.446443], [12.489994, 8.608546, 19.457685], [14.925992, 8.608547, 17.468927], [13.707993, 6.49891, 15.767105], [14.925992, 4.389273, 23.148264], [13.707993, 2.279637, 21.446443], [12.489994, 4.389273, 19.457685], [14.925992, 4.389273, 17.468927], [13.707993, 2.279637, 15.767105], [11.271994, 10.718183, 23.148264], [10.053995, 8.608547, 21.446443], [8.835996, 10.718183, 19.457685], [11.271994, 10.718183, 17.468927], [10.053995, 8.608547, 15.767105], [11.271994, 6.49891, 23.148264], [10.053995, 4.389274, 21.446443], [8.835996, 6.49891, 19.457685], [11.271994, 6.49891, 17.468927], [10.053995, 4.389274, 15.767105], [11.271994, 2.279637, 23.148264], [10.053995, 0.17, 21.446443], [8.835996, 2.279637, 19.457685], [11.271994, 2.279637, 17.468927], [10.053995, 0.17, 15.767105], [7.617996, 8.608547, 23.148264], [6.399997, 6.49891, 21.446443], [5.181998, 8.608546, 19.457685], [7.617996, 8.608547, 17.468927], [6.399997, 6.49891, 15.767105], [7.617996, 4.389273, 23.148264], [6.399997, 2.279637, 21.446443], [5.181998, 4.389273, 19.457685], [7.617996, 4.389273, 17.468927], [6.399997, 2.279637, 15.767105], [7.617996, 0.17, 23.148264], [13.707993, 10.718184, 21.446443], [5.181998, 0.17, 19.457685], [7.617996, 0.17, 17.468927], [13.707993, 10.718184, 15.767105], [3.963998, 6.49891, 23.148264], [2.745999, 4.389274, 21.446443], [16.143992, 6.49891, 19.457685], [3.963998, 6.49891, 17.468927], [2.745999, 4.389274, 15.767105], [3.963998, 2.279637, 23.148264], [2.745999, 0.17, 21.446443], [1.528, 2.279637, 19.457685], [3.963998, 2.279637, 17.468927], [2.745999, 0.17, 15.767105], [0.31, 0.17, 23.148264], [6.399998, 10.718184, 21.446443], [12.489994, 0.17, 19.457685], [0.31, 0.17, 17.468927], [6.399998, 10.718184, 15.767105]]}, "relaxed": {"symbols": ["Se", "In", "In", "Se", "Se", "In", "In", "Se", "Se", "In", "In", "Se", "Se", "In", "In", "Se", "Se", "In", "In", "Se", "Se", "In", "In", "Se", "Se", "In", "In", "Se", "Se", "In", "In", "Se", "Se", "In", "In", "Se", "Se", "In", "In", "Se", "Se", "In", "In", "Se", "Se", "In", "In", "Se", "Se", "In", "In", "Se", "Te", "Sb", "Te", "Sb", "Te", "Te", "Sb", "Te", "Sb", "Te", "Te", "Sb", "Te", "Sb", "Te", "Te", "Sb", "Te", "Sb", "Te", "Te", "Sb", "Te", "Sb", "Te", "Te", "Sb", "Te", "Sb", "Te", "Te", "Sb", "Te", "Sb", "Te", "Te", "Sb", "Te", "Sb", "Te", "Te", "Sb", "Te", "Sb", "Te", "Te", "Sb", "Te", "Sb", "Te", "Te", "Sb", "Te", "Sb", "Te", "Te", "Sb", "Te", "Sb", "Te"], "cell": [[14.615992, 0.0, 0.0], [7.307996, 12.65782, 0.0], [0.0, 0.0, 30.260927]], "positions": [[12.926758, 10.060663, 7.003801], [11.243303, 11.684754, 8.260086], [11.237064, 11.684749, 11.053942], [12.91952, 10.045653, 12.288415], [16.864536, 9.091021, 7.003709], [15.174187, 10.712874, 8.251875], [15.167255, 10.723933, 11.035726], [16.849085, 9.098583, 12.273848], [6.18296, 8.114683, 7.004106], [19.112829, 9.738211, 8.258531], [19.114979, 9.745455, 11.048239], [6.178111, 8.122883, 12.31267], [10.116968, 7.138457, 7.001295], [8.432115, 8.760352, 8.259301], [8.430856, 8.759068, 11.055487], [10.119865, 7.126682, 12.30523], [14.05442, 6.164713, 7.003496], [12.366907, 7.786144, 8.251504], [12.356687, 7.781809, 11.033929], [14.064294, 6.161123, 12.264953], [3.375683, 5.193289, 7.000855], [16.304304, 6.817571, 8.248663], [16.312444, 6.817169, 11.026773], [3.38279, 5.206311, 12.285679], [7.308381, 4.218917, 7.0], [5.623622, 5.840527, 8.256151], [5.632006, 5.846407, 11.04682], [7.311639, 4.222293, 12.318481], [11.242611, 3.245878, 7.00314], [9.554833, 4.867777, 8.257348], [9.557186, 4.862561, 11.05038], [11.25085, 3.240914, 12.312214], [15.180779, 2.271974, 7.004307], [13.492385, 3.892446, 8.256551], [13.495762, 3.883315, 11.041935], [15.194315, 2.274234, 12.304407], [4.499504, 1.297306, 7.003645], [2.815578, 2.922544, 8.257183], [2.821764, 2.918353, 11.04798], [4.50012, 1.298061, 12.318801], [8.431358, 0.326225, 7.000544], [6.747988, 1.949374, 8.258142], [6.743642, 1.950106, 11.052886], [8.420998, 0.325285, 12.310059], [19.674192, 12.009902, 7.004388], [10.677437, 0.975543, 8.259472], [10.67499, 0.97636, 11.053761], [19.668465, 12.015529, 12.315613], [8.995369, 11.033454, 7.005251], [2.6e-05, -0.000118, 8.256611], [0.001469, -0.006095, 11.055459], [8.993142, 11.02798, 12.321653], [18.584191, 10.715214, 23.258095], [17.362058, 8.609886, 21.546225], [16.148199, 10.720512, 19.543103], [18.586708, 10.723716, 17.542471], [17.376844, 8.590087, 15.845587], [14.92807, 8.608067, 23.258071], [13.705513, 6.49659, 21.545891], [12.489947, 8.611579, 19.537789], [14.924504, 8.610474, 17.561739], [13.69561, 6.51144, 15.852571], [14.923219, 4.389602, 23.25801], [13.704975, 2.281717, 21.545807], [12.485284, 4.391263, 19.54429], [14.9283, 4.382427, 17.553483], [13.686435, 2.280151, 15.815823], [11.272899, 10.720563, 23.257684], [10.052892, 8.601522, 21.545806], [8.836368, 10.718502, 19.529187], [11.263756, 10.717893, 17.539536], [10.058236, 8.625011, 15.816015], [11.271933, 6.50412, 23.258971], [10.04855, 4.385072, 21.536293], [8.831609, 6.498869, 19.548671], [11.266528, 6.500252, 17.546442], [10.042603, 4.399145, 15.812107], [11.273928, 2.27947, 23.259571], [10.047873, 0.176474, 21.539962], [8.836495, 2.282029, 19.558761], [11.276867, 2.277571, 17.532182], [10.063839, 0.1686, 15.812763], [7.61908, 8.610272, 23.257917], [6.402683, 6.492172, 21.539386], [5.183063, 8.605543, 19.53682], [7.615859, 8.614699, 17.533277], [6.402863, 6.482687, 15.812469], [7.617409, 4.390669, 23.260927], [6.404795, 2.282676, 21.533744], [5.182944, 4.384219, 19.552768], [7.616617, 4.390942, 17.527175], [6.403837, 2.27876, 15.806056], [7.619782, 0.167687, 23.260006], [13.708933, 10.722992, 21.544181], [5.184968, 0.171322, 19.545325], [7.617565, 0.169939, 17.536001], [13.727583, 10.736271, 15.832719], [3.960847, 6.496959, 23.25864], [2.752854, 4.388959, 21.544202], [16.14287, 6.497362, 19.538413], [3.966272, 6.500539, 17.549624], [2.730695, 4.373866, 15.833123], [3.960193, 2.277429, 23.259149], [2.751753, 0.172373, 21.546945], [1.526883, 2.278417, 19.535143], [3.961857, 2.272513, 17.53444], [2.744291, 0.176367, 15.805961], [0.308296, 0.16917, 23.256991], [6.39728, 10.718095, 21.54913], [12.488986, 0.171905, 19.536068], [0.311659, 0.166479, 17.533761], [6.406139, 10.709421, 15.806457]]}}, "notes_on_the_results": {"warnings": ["One barrier is too near zero for this method to settle the type of alignment."]}, "run_times": ["r²SCAN+rVV10 relaxation of a free sheet in VASP, on 8×8 k-points, 2 runs (4 to 5 atoms): 367 to 645 s each on 16 vCPUs (AMD EPYC, Intel Xeon).", "r²SCAN and HSE06 bands of a free sheet in VASP, on 12×12 k-points, 2 runs (4 to 5 atoms): 214 to 353 s each on 16 vCPUs (AMD EPYC, Intel Xeon).", "r²SCAN bands of a free sheet with spin–orbit coupling in VASP, on 24×24 k-points, 2 runs (4 to 5 atoms): 425 to 667 s each on 16 vCPUs (AMD EPYC).", "r²SCAN+rVV10 search for the stack's spacing in VASP, on 2×2 k-points (112 atoms): 4,800 s on 60 vCPUs (AMD EPYC).", "r²SCAN+rVV10 relaxation of the stack in VASP, on 2×2 k-points (112 atoms): 4,975 s on 60 vCPUs (AMD EPYC).", "r²SCAN+rVV10 energy and dipole of the stack in VASP, on 2×2 k-points (112 atoms): 1,982 s on 60 vCPUs (AMD EPYC).", "r²SCAN+rVV10 energy and dipole of the stack's lower sheet in VASP, on 2×2 k-points (52 atoms): 698 s on 60 vCPUs (Intel Xeon).", "r²SCAN+rVV10 energy and dipole of the stack's upper sheet in VASP, on 2×2 k-points (60 atoms): 1,219 s on 60 vCPUs (AMD EPYC)."]}